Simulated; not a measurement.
{"formula": "Sr5As2OS", "space_group": "P4/mmm", "property": "band gap under pressure", "method": {"name": "r²SCAN+rVV10, from cells of slightly less and more volume with the shape and atoms relaxed, at 0 K", "program": "dft", "known_error": "In our tests of r²SCAN on nine mostly stiff crystals without moments, the gap's dE/d ln V was on average 1.0 eV from the measured one and its dE/dP 7 meV per GPa, though a soft crystal's error per GPa can be many times that."}, "notes": ["The remaining notes are on the crystal's structure and ground state.", "The gap in r²SCAN+rVV10 is typically 20 to 30% too narrow, by our tests."], "structure": {"cell": {"a": 4.734, "c": 11.2}, "sites": [["Sr", "1a", 0, 0, 0], ["Sr", "2e", 0, 0.5, 0.5], ["Sr", "2h", 0.5, 0.5, 0.2523], ["As", "2g", 0, 0, 0.2956], ["O", "1d", 0.5, 0.5, 0.5], ["S", "1c", 0.5, 0.5, 0]], "relaxed_in": "r²SCAN+rVV10", "starting_structure": "a calculated one from the Alexandria database"}, "values": {"gap_slope_with_pressure_meV_per_GPa": -29.4, "gap_slope_with_log_volume_eV": 1.49, "least_direct_gap_slope_with_log_volume_eV": 1.49, "hydrostatic_bulk_modulus_GPa": 50.8}, "ground_state": {"method": "r²SCAN+rVV10", "program": "dft", "energy_above_hull_meV_per_atom": 66, "band_gap_eV": 1.44, "magnetic_order": "none"}, "notes_on_the_results": {"notes": ["With 2% less and more volume (steps of 0.02 in ln V), and the shape and atoms relaxed, the pressure changes by +1.06 and −0.97 GPa, which is a bulk modulus of 50.8 GPa. Each 1% of volume changes a by 0.34% and c by 0.33%.", "The r²SCAN+rVV10 gap changes by −31 meV when squeezed and by +29 meV when stretched, so dE/d ln V is 1.49 eV and dE/dP is −29.4 meV per GPa.", "The gap stays direct, so the least direct gap has nearly the same slope."]}, "run_times": {"this_property": ["r²SCAN+rVV10 relaxation in a fixed cell, 5 runs (9 atoms, 144 k-points): from 5 s (1 step) to 10 s (3 steps) on 16 vCPUs (AMD EPYC), summing to 37 s.", "r²SCAN+rVV10 single point with band energies, 3 runs (9 atoms, bands at 22 k-points): from 8 s (36 k-points) to 9 s (32 k-points) on 4 vCPUs (AMD EPYC), summing to 25 s.", "Together these used 12 vCPU-minutes."]}}